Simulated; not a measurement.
{"formula": "ZrTi2", "space_group": "Cmcm", "property": "plasma frequency and Fermi velocity", "method": {"name": "r²SCAN", "program": "The DFT code and BoltzTraP2 26.3.1", "known_error": "In our tests on 28 metals, its plasma frequencies missed the measured ones by 13% in the median and were mostly too high, most of all in the magnets Fe and FeSn, at 1.7 and 2.6 times the measured."}, "notes": ["BoltzTraP2 interpolated the bands from 307 irreducible k-points. The sums over the Fermi surface are at 300 K, without spin–orbit coupling. The plasma frequency is Drude's, unscreened. All electrons are taken to have one mean free path λ, which isn't calculated. Correlations that make electrons heavier are left out."], "caution": "The crystal's structure or ground state is in some doubt; see the notes after the results.", "structure": {"cell": {"a": 3.069, "b": 15.861, "c": 4.768}, "sites": [["Zr", "4c", 0, 0.062, 0.25], ["Ti", "4c", 0, 0.3811, 0.25], ["Ti", "4c", 0, 0.7283, 0.25]], "relaxed_in": "r²SCAN", "starting_structure": "a calculated one from the Open Quantum Materials Database"}, "values": {"plasma_frequency_eV": 3.42, "rms_fermi_velocity_1e5_m_per_s": 2.72, "resistivity_times_mean_free_path_1e-16_ohm_m2": 13.6, "lowest_plasma_frequency_eV": 2.33, "highest_plasma_frequency_eV": 4.01, "resistivity_times_mean_free_path_along_best_axis_1e-16_ohm_m2": 10.6, "resistivity_times_mean_free_path_along_worst_axis_1e-16_ohm_m2": 28.9}, "ground_state": {"method": "r²SCAN", "program": "dft", "energy_above_hull_meV_per_atom": 50, "magnetic_order": "none"}, "notes_on_the_results": {"notes": ["The plasma frequency is 4.01 eV along a, 3.68 along c and 2.33 along b, with a root mean square of 3.42. On their own k-mesh, these sums have 1.16 states per eV and atom at the Fermi level.", "The resistivity times λ is 10.6 × 10⁻¹⁶ Ω m² along c, 10.8 along a and 28.9 along b, with a harmonic mean of 13.6.", "The remaining notes are on the crystal's structure and ground state.", "Another structure of this formula, one from the Materials Project in space group P6/mmm, lies 17 meV per atom below the crystal."]}, "run_times": {"this_property": ["r²SCAN single point with band energies (6 atoms, 360 k-points, bands at 128 k-points): 14 s on 4 vCPUs (AMD EPYC).", "r²SCAN single point with band energies, 2 runs (6 atoms, 360 k-points): 7 s (bands at 307 k-points) and 9 s (bands at 320 k-points) on 16 vCPUs (AMD EPYC).", "BoltzTraP2, band interpolation and Boltzmann transport, 2 runs (6 atoms, 9 bands): 4 s (128 irreducible k-points) and 5 s (307 irreducible k-points) on 4 vCPUs (AMD EPYC).", "Together these used 5.8 vCPU-minutes."]}}